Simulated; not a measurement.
{"formula": "Ba2CrThTe7", "space_group": "Pnma", "property": "orbital make-up of the electronic states", "method": {"name": "r²SCAN+rVV10, with Löwdin's projections of the states", "program": "our DFT code", "known_error": "In our tests on 61 crystals, our DFT code and VASP agreed within 0.05 eV on a centre and 1 point on a share nine times in ten, but another choice of orbitals often changes a share by 10 to 60% of itself, and typically moves a centre by 0.1 eV, or by 0.3 for an early metal's d and 0.7 for a metal's p."}, "notes": ["Our DFT code projects the states on free atoms' orbitals, made orthogonal by Löwdin's method, and our own script averages over energy, so counts and shares are approximate.", "A shell's centre is the mean energy of the middle 80% of its filled states, over all its element's atoms, and its marks are the means around their 10% and 90% points. Its count includes its share of the bonds, so a formally empty shell has one too.", "Energies are from the Fermi level, and states are counted down to −12 eV, or −17 for Ba 5p, Cr 3d, Th 6d, Te 5s and Te 5p. A shell may have gaps between its marks, so its centre is a mean and needn't be a level. Weight in a distant band can pull a mark far out, and the centre too.", "Densities of states are of both spins, and are converged to about 5%, except beside narrow peaks and in dips. Those at the Fermi level are averaged over about 0.1 eV, so beside a steep edge they take in its tail.", "The rest of the states lies in shells that aren't named, such as most elements' outer s, or in no orbital, as between the atoms. Most metals' empty p shells aren't projected on, so their neighbours' counts and shares take in part of that weight.", "The empty d shell of Ba is projected on for the shares, and not for the counts.", "The d shells of Ba and Th are wide enough to take in part of the neighbours' states, so their weight in the filled states and at the Fermi level can be too high.", "The f shell of Th is empty in the free atom, so its count is mixed in from other states, and its weight in the filled states and at the Fermi level depends much on the projection.", "These states are calculated without spin–orbit coupling, which would split Ba 5p, Te 5p, Th 5f and Th 6d.", "The remaining notes are on the crystal's structure and ground state.", "r²SCAN+rVV10 can give a metal moments that are too large, or that the real one lacks, and can choose the wrong order."], "values": {"filled_shells": {"Ba 5p": {"electrons_per_atom": 6.0, "centre_eV": -13.61, "lower_mark_eV": -13.7, "upper_mark_eV": -13.1}, "Cr 3d": {"electrons_per_atom": 4.8, "centre_eV": -2.66, "lower_mark_eV": -4.5, "upper_mark_eV": -1.4}, "Th 6d": {"electrons_per_atom": 2.6, "centre_eV": null, "lower_mark_eV": null, "upper_mark_eV": -1.4}, "Th 5f": {"electrons_per_atom": 0.6, "centre_eV": -1.68, "lower_mark_eV": -4.8, "upper_mark_eV": -0.6}, "Te 5s": {"electrons_per_atom": 1.8, "centre_eV": -10.95, "lower_mark_eV": -11.9, "upper_mark_eV": -8.3}, "Te 5p": {"electrons_per_atom": 4.6, "centre_eV": -2.51, "lower_mark_eV": -4.5, "upper_mark_eV": -0.9}}, "states_at_the_fermi_level_per_eV_per_atom": 0.094, "mean_states_per_eV_per_atom_in_ranges_from_the_fermi_level": {"−1.5 to 0 eV": 0.59, "−0.3 to 0 eV": 0.13, "0 to 0.3 eV": 0.27, "0 to 1.5 eV": 0.25}, "shares_at_the_fermi_level_percent": {"Te 5p": 73, "Cr 3d": 6, "Ba 5d": 5, "Th 5f": 5, "Te 5s": 5, "Th 6d": 4, "the rest": 3}, "states_at_the_fermi_level_per_eV_per_atom_of_its_element": {"Ba 5d": 0.025, "Cr 3d": 0.06, "Th 6d": 0.038, "Th 5f": 0.05, "Te 5s": 0.007, "Te 5p": 0.11}}, "structure": {"cell": {"a": 12.673, "b": 6.229, "c": 18.866}, "sites": [["Ba", "4c", 0.0535, 0.25, 0.2252], ["Ba", "4c", 0.1765, 0.25, 0.5571], ["Cr", "4a", 0, 0, 0], ["Th", "4c", 0.2099, 0.25, 0.8745], ["Te", "4c", 0.1707, 0.25, 0.0412], ["Te", "4c", 0.3644, 0.25, 0.417], ["Te", "4c", 0.458, 0.25, 0.6183], ["Te", "8d", 0.0755, 0.5004, 0.3989], ["Te", "8d", 0.1931, 0.001, 0.7286]], "relaxed_in": "r²SCAN+rVV10", "starting_structure": "a calculated one from the Materials Project"}, "ground_state": {"method": "r²SCAN+rVV10", "program": "our DFT code", "energy_above_hull_meV_per_atom": 5, "magnetic_order": "antiferromagnetic"}, "notes_on_the_results": {"notes": ["Part of Th 6d lies far down, among the s bands, which pull its lower mark down to −10.6 eV, and can pull its centre too, which comes out at −3.59 eV, so neither is given as a value.", "Within 1.5 eV of the Fermi level the density of states, per eV and atom and averaged over about 0.1 eV, is highest (1.02) at −1.45 eV. Within 1.5 eV of the Fermi level it is lowest (0.094) at the Fermi level."]}, "run_times": {"this_property": ["Our DFT code, r²SCAN+rVV10 single point with density of states, 2 runs (44 atoms, 54 k-points, 264-point k-mesh for the density of states, spin-polarised): 56 to 60 min each on 16 vCPUs (Intel Xeon).", "Our DFT code, r²SCAN+rVV10 single point with density of states, 2 runs (44 atoms, 135 k-points, 264-point k-mesh for the density of states, spin-polarised): 42 to 51 min each on 32 vCPUs (Intel Xeon).", "Together these used 80 vCPU-hours.", "Of these, the runs added for the analysis of the shells (methods run: r²SCAN+rVV10) used 43 vCPU-hours.", "Of these, the runs added for the analysis of the Fermi level (methods run: r²SCAN+rVV10) used 37 vCPU-hours.", "A calculation may also rest on runs that weren't added for it."]}}